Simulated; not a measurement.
{"fragment": "Ru(EtCp)(dmpd)", "formula": "RuC14H20", "covered_by": "(EtCp)*, 2 in the cell, or 1.2 a nm²", "abbreviations": {"dmpd": "2,4-dimethylpentadienyl, C7H11", "EtCp": "ethylcyclopentadienyl, C7H9"}, "face": "Ru(10-15)", "about": "Part of a network of reactions for the thermal atomic layer deposition of Ru on itself. The slab was cut from the crystal at rev-vdW-DF2's lattice (a = 2.711, c = 4.276 Å), and is 7.2 Å thick, with its lowest 50% of atoms held. It has narrow (0001) terraces, between steps of both close-packed sorts. In rev-vdW-DF2's tests of this slab with Cl, CO and an adatom, a finer k-mesh than the energies' moved an energy of adsorption by up to 0.01 eV (0.6%), a wider cell (where the site was the same) by 0.01 eV (0.6%), and more held layers by 0.13 eV (7.0%), where the percentages are of those energies' mean size.", "method": "Plane-wave PAW DFT in our DFT code. rev-vdW-DF2 made the structures and vibrations, from starts that learned potentials proposed, and r²SCAN+rVV10, optB88-vdW and RPBE are single points on those structures. optB88-vdW is close kin to rev-vdW-DF2, so their agreement shows little. RPBE has no dispersion, so it binds large fragments too weakly, to the slab and to each other. A star marks what is adsorbed. Energies are electronic, with no zero-point energy unless they say so. PET-MAD ran with D3 dispersion. The slab is Ru100, with its lowest 50 atoms held, in a cell of 1.69 nm² by 25 Å, with a dipole correction. Its k-mesh is 2×2 shifted for structures and 2×2 shifted for energies, which are extrapolated from a Gaussian smearing of 0.2 eV. Each energy had a search for lower electronic states. rev-vdW-DF2's also tested for a magnet, and the other methods have spin only where it found one. In a bond or a structure the slab's atoms are marked (s) and the layer's (l), and z is from the slab's highest atom under the layer alone. Atoms count as bonded within 1.22 times the sum of their covalent radii plus 0.1 Å, and hollows of different stacking aren't told apart. Wavenumbers are with the slab held still, so by the reduced mass the stretch of a bond to one of its atoms is too low, by up to about half where that atom is much the lighter. The layer is held still too, so the stretch of a heavy atom's bond to one of its light atoms can be several times too low. The layer's copies are spectators, and whatever the equation names is added to them. Every structure has that same count, which stay whole on the slab but are arranged anew, and its energy is taken against the layer alone, as its own search arranged it, which needn't be the lowest way. What is added can squeeze the spectators into the rest of a small cell, which can cost more than on a wide face at this coverage. Only a metal atom that is added, bare or in a complex, may bond to spectators, and not if one of its ligands is their like. Any other bond to one counts as another species, and so as another step. Whether such a layer would form, or last at a process's temperature, isn't tested here.", "the_layer_alone_in_rev-vdW-DF2": {"copies_by_their_bonds": {"C to 1 Ru (×4); C to 2 Ru": 1, "C to 1 Ru (×4)": 1}}, "known_errors": ["Against 9 binding energies of H, O and small molecules on Ru, Rh and Ir, derived from measurements, the mean absolute error was 0.33 eV (29% of the mean size) in rev-vdW-DF2, 0.49 (43%) in r²SCAN+rVV10, 0.33 (29%) in optB88-vdW and 0.29 (25%) in RPBE. In rev-vdW-DF2, all of them were too strong. RPBE's error is mostly that of NH₃ and two alkanes, which it binds too weakly or not at all. In rev-vdW-DF2, 7 differences between them of over 0.2 eV (0.61 on average) were 25% off, and 100% had the right sign. So rev-vdW-DF2 missed our pass mark (0.2 eV and 25%, with differences under 50% off and 85% right in sign). Trends between faces are barely tested. No measured case had a halogen, a precursor or a large ligand, or was on Mo or a compound.", "In all 26 whole reactions that were checked against tabulated enthalpies (of metal halides, carbonyls and RuO₄), all four methods put the way from the gaseous precursor to the film too far uphill, by a mean 1.6 to 1.9 eV a molecule (47% to 57% of the mean size). Their spread doesn't show this error, and how it's shared among the steps is unknown.", "That check is of clean faces. Among spectators only two values were checked, water's binding among O on Ru and CO's barrier to burning among O on Rh (with 0.44 of a layer, against the measured 0.5), and the mean absolute error was 0.18 eV (20% of the mean size) in rev-vdW-DF2, 0.33 (37%) in r²SCAN+rVV10, 0.18 (21%) in optB88-vdW and 0.27 (30%) in RPBE. These are too few for a pass.", "A lower arrangement may exist. A fragment that is no step's reactant has seldom had such a start.", "Of 161 random states and tops on covered faces, a search twice as long from another seed found one lower by over 0.1 eV for 29 (18%), by 1.12 eV at most, and only a higher one for 25. It found one for 1 of the 2 that had none.", "In 14 random cases with no spin in the narrower cells, VASP's r²SCAN+rVV10 gave the saddles' heights over their two ends within 0.008 eV of this program's on average (1.0% of their mean size), and 0.04 eV at worst."], "search": "The learned potential PET-MAD relaxed 56 starts, and then 48 changes to the lowest. The starts brought the free molecule down onto the layer or into a hole in it, or took its poses from the clean face, so a lower form may lie behind a barrier. One more had DFT's state on the clean face, held while the spectators settled. Another learned potential relaxed the lowest again. DFT relaxed 6 of the proposed structures. The given state is from one that was taken from the path of a step.", "reaction": "Ru(EtCp)(dmpd)(g) → Ru(EtCp)(dmpd)*", "its_energy_eV": {"covered": {"rev-vdW-DF2": -3.77, "r²SCAN+rVV10": -4.27, "optB88-vdW": -3.87, "RPBE": -0.7, "range": "3.57 eV, 113% of their mean size (0.50 eV without RPBE)", "signs": "agree"}, "clean": {"r²SCAN+rVV10": -4.7, "optB88-vdW": -4.17, "RPBE": -1.54}}, "rise_from_the_clean_face_eV": {"r²SCAN+rVV10": 0.43, "optB88-vdW": 0.3, "RPBE": 0.84, "signs": "agree"}, "entrance": "PET-MAD pressed the molecule through the layer onto the slab and lifted it off in several ways, and DFT relaxed only the highest point of the lowest one or two, with the height of its centre held and springs that keep its bonds from stretching far, which can raise it. A point whose layer then moved by over 0.8 Å is passed over, so the easiest way in may be lower. It lay 5.5 Å from the slab, and at -0.18 eV against the free molecule in rev-vdW-DF2. So no clear barrier over the gas was seen, but the potential may hide one further in. The layer moved by up to 0.7 Å in that relaxation, so a point further in may lie higher.", "in_rev-vdW-DF2": {"bonded": "Ru to 3 Ru; C to 1 Ru (×5)", "bonded_on_the_clean_face": "Ru to 3 Ru; C to 1 Ru (×4)", "bonds_to_the_slab_Å": {"Ru1–Ru(s)": [2.5, 2.68, 2.73], "C2–Ru(s)": [2.17], "C5–Ru(s)": [2.52], "C10–Ru(s)": [2.17], "C12–Ru(s)": [2.23], "C13–Ru(s)": [2.15]}, "own_bonds_Å": {"C2–C5": 1.43, "C5–C6": 1.52, "C5–C10": 1.45, "C10–C12": 1.44, "Ru1–C13": 2.44, "C12–C13": 1.5, "C12–C16": 1.51, "C20–C24": 1.54, "Ru1–C27": 2.24, "C24–C27": 1.5, "Ru1–C28": 2.24, "C27–C28": 1.44, "Ru1–C30": 2.23, "C28–C30": 1.43, "Ru1–C32": 2.2, "C30–C32": 1.44, "Ru1–C34": 2.2, "C27–C34": 1.43, "C32–C34": 1.44}, "bader_charge_e": -0.4, "bader_charges_e": {"Ru1": 0.35, "C2": -0.16, "C5": -0.06, "C6": 0.02, "C10": -0.13, "C12": -0.07, "C13": -0.24, "C16": 0.03, "C20": 0.03, "C24": 0.07, "C27": -0.09, "C28": -0.11, "C30": -0.09, "C32": -0.1, "C34": -0.1}, "work_function_eV": {"the_layer_alone": 3.96, "with_it": 3.48}, "wavenumbers_cm-1": "42 51 66 71 77 88 107 120 122 141 149 155 161 187 206 213 234 264 303 312 317 330 349 369 377 403 423 431 440 531 554 572 581 601 639 647 772 774 780 788 804 826 838 845 854 876 884 951 953 971 980 997 1002 1012 1019 1022 1030 1039 1044 1066 1135 1192 1211 1214 1242 1286 1296 1326 1331 1340 1344 1348 1349 1361 1373 1393 1401 1417 1428 1435 1438 1443 1444 1446 1460 2636 2882 2890 2928 2943 2948 2959 2984 2997 3002 3010 3012 3016 3023 3042 3057 3101 3109 3127 3143", "to_the_nearest_spectators_Å": ["H14–H(l) 1.92", "H35–H(l) 2.10"], "structure_Å": "Ru1 0.00 0.00 1.69; C2 1.66 -6.46 2.03; H3 0.61 -6.72 2.13; H4 2.34 -7.16 2.52; C5 2.06 -5.08 2.08; C6 3.48 -4.81 2.52; H7 3.93 -3.94 1.99; H8 3.49 -4.59 3.60; H9 4.13 -5.68 2.33; C10 1.24 -3.89 2.01; H11 1.81 -2.96 2.21; C12 -0.17 -3.71 1.84; C13 -0.72 -2.32 1.92; H14 -1.79 -2.32 2.17; H15 -0.18 -1.75 2.72; C16 -1.20 -4.78 2.14; H17 -2.16 -4.50 1.68; H18 -1.35 -4.88 3.23; H19 -0.94 -5.76 1.73; C20 3.01 0.22 5.26; H21 3.56 1.09 4.87; H22 2.34 0.59 6.06; H23 3.74 -0.46 5.72; C24 2.22 -0.47 4.15; H25 2.91 -0.86 3.38; H26 1.70 -1.36 4.56; C27 1.21 0.44 3.51; C28 -0.18 0.54 3.85; H29 -0.70 -0.11 4.56; C30 -0.79 1.56 3.07; H31 -1.83 1.88 3.11; C32 0.23 2.12 2.23; H33 0.12 2.97 1.56; C34 1.46 1.43 2.50; H35 2.40 1.64 2.00; Ru(s) 0.75 0.55 -0.88; Ru(s) -1.81 0.76 -0.13; Ru(s) -0.45 -1.68 -0.11; Ru(s) 2.18 -6.38 -0.08; Ru(s) 0.84 -3.99 -0.12; H(l) -3.61 -2.41 1.55; H(l) 4.16 0.62 2.54"}, "run_times": ["a search for a fragment's layers with the learned potential PET-MAD (260 atoms): 8,901 s on 16 vCPUs (AMD EPYC).", "anneals by molecular dynamics, and relaxations with a learned potential, and not DFT (132 atoms): 104 s on one shared H100.", "relaxations with a learned potential, and not DFT, 2 runs (132 to 167 atoms): 2 s each on one shared H100.", "rev-vdW-DF2 relaxation of a slab in our DFT code, 10 runs (132 to 167 atoms): 481 to 1,371 s each on 16 vCPUs (AMD EPYC, Intel Xeon).", "rev-vdW-DF2 single point on a slab in our DFT code, with a search for lower electronic states, 7 runs (132 to 167 atoms): 103 to 1,683 s each on 16 vCPUs (AMD EPYC, Intel Xeon).", "a search for a fragment's poses with the learned potential PET-MAD (135 atoms): 2,777 s on 16 vCPUs (AMD EPYC).", "a search for a fragment's poses among spectators with the learned potential PET-MAD (167 atoms): 4,407 s on 16 vCPUs (Intel Xeon).", "a search for spectators' places around a held fragment with the learned potential PET-MAD (167 atoms): 355 s on 16 vCPUs (Intel Xeon).", "r²SCAN+rVV10 single point on a slab in our DFT code, with a search for lower electronic states, 4 runs (132 to 167 atoms): 383 to 1,369 s each on 16 vCPUs (AMD EPYC, Intel Xeon).", "optB88-vdW single point on a slab in our DFT code, with a search for lower electronic states, 4 runs (132 to 167 atoms): 76 to 201 s each on 16 vCPUs (AMD EPYC, Intel Xeon).", "RPBE single point on a slab in our DFT code, with a search for lower electronic states, 4 runs (132 to 167 atoms): 98 to 185 s each on 16 vCPUs (AMD EPYC, Intel Xeon).", "rev-vdW-DF2 force constants of an adsorbate by finite differences in our DFT code, 6 runs (167 atoms): 1,242 to 2,035 s each on 16 vCPUs (AMD EPYC, Intel Xeon).", "rev-vdW-DF2 relaxation with a molecule's height held in our DFT code, with the learned potential PET-MAD choosing the steps, 2 runs (167 atoms): 712 to 1,765 s each on 16 vCPUs (AMD EPYC, Intel Xeon)."]}